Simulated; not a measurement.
{"material": "ZrO2 with Ba on 3.12% of the cation sites and W on 3.12% of the cation sites, stress-free", "series": ["Fluorite oxides with 1 Ba on cation sites and 1 W on cation sites, in a cell of 32 formula units, stress-free: the host changes", "ZrO2 with 1 X on cation sites and 1 W on cation sites, in a cell of 32 formula units, stress-free: the element X changes", "ZrO2 with n Ba on cation sites and n W on cation sites, in a cell of 32 formula units, stress-free: the number n changes"], "method": "Plane-wave PAW DFT in our DFT code, with static nuclei, in a neutral periodic cell of 32 formula units, Zr30BaWO64. Structures were searched with the learned potential PET-MAD, which also proposed the steps, and relaxed on r²SCAN+rVV10's forces at the k-point (¼, ¼, ¼). Values in r²SCAN, PBEsol and LDA are each relaxed again in that functional, on its own lattice, and HSE06's are single points on the r²SCAN+rVV10 structures. Energies, gaps and charges are taken on four k-points that include Γ, after a search for lower electronic states, which also tries spin in the main method, and in the others if the gap is narrow. A gap is between the last filled and the first empty level there, a defect's included. The smooth cutoff is centred at 570 eV, or 510 eV in HSE06. The cell's edges are free and its angles held, but for the monoclinic phase's own. The polar phase's long axis is a, its polar and spacer layers alternate along b, and its polar axis is c. Space groups are those of the pure oxides. Each phase was tested for a plateau by relaxing its atoms further, towards 0.001 eV/Å, and then its cell if they moved, and any fall of over 0.5 meV per formula unit was kept. The cations are in one fixed quasi-random arrangement. Coordinations are Hoppe's effective ones, with their weighted bond lengths. The search for the tetragonal phase leans against forms in which Hf and Zr lose their eighth bond, and of two searches for a sevenfold phase, one that keeps it whole is preferred to one that half collapses. Two cells' levels are lined up by the mean electrostatic potential at their O atoms. There is no vibrational, surface or interface energy.", "known_errors": ["The checks against measurements give mean differences, for r²SCAN+rVV10 unless another method is named. Our marks were set beforehand. A value's is in brackets, and changes between compositions or stresses have to be within 50% of their size, with 80% going the right way.", "The polar phase's lattice constants, against measured ones of HfO2 with Ce, Y or Zr and of ZrO2: 0.6% off on 16 values (mark 1%). This met our marks.", "The HSE06 gap, against a film of Hf0.5Zr0.5O2: 6% too high on 1 value (mark 10%). This met our marks.", "The tetragonal phase's energy over the monoclinic's at 0 K, against the heats of that change in hot HfO2 and ZrO2: 28% too high on 2 values (mark 30%); the change is 98% off. This missed our marks.", "Whether the dopants with which one lab found a high remanent polarisation (Y, La, Sr, Ba, Nd, Sm and Er) favour polar over monoclinic HfO2, at 6.25%, more than those with a low one (Al, Ga, In, Mg, Co and Ni): 42 of 42 pairs go the right way. This met our marks. The order within either group wasn't tested.", "Which way HfO2's phases move with more Y, Sr, Ba, Mg or Ce, against experiment: 5 of 6 go the right way. This met our marks. The wrong one is Mg's.", "Other dopants weren't checked, nor the effects of vacancies or strain.", "VASP's r²SCAN+rVV10 differs by 6% on 23 energies (of 36 meV per formula unit on average).", "In undoped crystals, on 33 energies (of 47 meV per formula unit on average), the differences from the RPA are 6% for r²SCAN+rVV10, 33% for r²SCAN, 13% for PBEsol, 35% for LDA and 50% for HSE06.", "A doped cell's stress-free phases are searched twice, the second time harder. So a lower form may remain.", "Another quasi-random arrangement of the dopants changed 84 energies between phases by 24% on average, and 28 meV per formula unit at most."], "energy_over_the_polar_phase_meV_per_formula_unit": {"monoclinic (P2₁/c)": {"r²SCAN+rVV10": -23.4, "r²SCAN": -35.7, "PBEsol": -40.1, "LDA": -29.6, "HSE06": -44.5, "methods_agree_on_the_sign": "yes"}, "antipolar orthorhombic (Pbca)": {"r²SCAN+rVV10": -18.1, "r²SCAN": -12.0, "PBEsol": -14.9, "LDA": -18.9, "HSE06": -8.2, "methods_agree_on_the_sign": "yes"}, "tetragonal (P4₂/nmc)": {"r²SCAN+rVV10": 8.3, "r²SCAN": 8.6, "PBEsol": 10.4, "LDA": 1.1, "HSE06": 9.6, "methods_agree_on_the_sign": "too close to tell"}}, "lowest_of_these": {"r²SCAN+rVV10": "monoclinic", "r²SCAN": "monoclinic", "PBEsol": "monoclinic", "LDA": "monoclinic", "HSE06": "monoclinic"}, "r²SCAN+rVV10_over_the_polar_phase_in_two_other_quasi_random_arrangements_searched_once_meV_per_formula_unit": [{"monoclinic": -29.4, "antipolar": -20.2, "tetragonal": -8.0}, {"monoclinic": -28.5, "antipolar": -13.3, "tetragonal": 7.9}], "changes": {"from": "ZrO2, stress-free", "the monoclinic (P2₁/c) phase's energy over the polar phase's, in meV per formula unit": {"r²SCAN+rVV10": 10.8, "r²SCAN": 14.7, "PBEsol": 12.6, "LDA": 9.9, "HSE06": 18.2, "methods_agree_on_the_sign": "yes"}, "the antipolar orthorhombic (Pbca) phase's energy over the polar phase's, in meV per formula unit": {"r²SCAN+rVV10": -4.3, "r²SCAN": -2.0, "PBEsol": -3.7, "LDA": -5.7, "HSE06": -0.8, "methods_agree_on_the_sign": "too close to tell"}, "the tetragonal (P4₂/nmc) phase's energy over the polar phase's, in meV per formula unit": {"r²SCAN+rVV10": -18.5, "r²SCAN": -21.8, "PBEsol": -15.6, "LDA": -9.0, "HSE06": -22.1, "methods_agree_on_the_sign": "yes"}, "the polar phase's gap, in eV": {"r²SCAN+rVV10": -1.68, "r²SCAN": -1.58, "PBEsol": -1.49, "LDA": -1.63, "HSE06": -1.77, "methods_agree_on_the_sign": "yes"}, "the polar phase's last filled and first empty levels, in eV": {"HSE06": [0.27, -1.5]}}, "phases": {"polar orthorhombic (Pca2₁)": {"search": "PET-MAD relaxed 51 starts, of which 51 kept this phase, and r²SCAN+rVV10 refined 2.", "r²SCAN+rVV10": {"a_b_c_A": [5.294, 5.086, 5.109], "volume_per_cation_site_A3": 34.39, "by_element": {"Ba": {"coordination": 7.0, "bond_A": 2.495, "bader_charge_e": 1.54}, "Zr": {"coordination": 6.6, "bond_A": 2.145, "bader_charge_e": 2.69}, "W": {"coordination": 6.1, "bond_A": 1.966, "bader_charge_e": 3.13}, "O": {"coordination": 3.3, "bond_A": 2.135, "bader_charge_e": -1.33}}, "mean_anion_shifts_from_fluorite_A": {"tetragonal_along_a": 0.362, "polar_along_c": 0.282, "antipolar_along_c": 0.278}, "rms_shift_from_the_pure_phase_A": 0.12}, "r²SCAN": {"a_b_c_A": [5.318, 5.097, 5.126]}, "PBEsol": {"a_b_c_A": [5.279, 5.076, 5.098]}, "LDA": {"a_b_c_A": [5.231, 5.041, 5.056]}, "gap_eV": {"r²SCAN+rVV10": 2.72, "r²SCAN": 2.82, "PBEsol": 2.38, "LDA": 2.27, "HSE06": 3.75}}, "monoclinic (P2₁/c)": {"search": "PET-MAD relaxed 51 starts, of which 51 kept this phase, and r²SCAN+rVV10 refined 3.", "r²SCAN+rVV10": {"a_b_c_A": [5.275, 5.145, 5.252], "angles_deg": [90.0, 90.0, 98.7], "volume_per_cation_site_A3": 35.23, "by_element": {"Ba": {"coordination": 6.7, "bond_A": 2.484, "bader_charge_e": 1.53}, "Zr": {"coordination": 6.7, "bond_A": 2.143, "bader_charge_e": 2.68}, "W": {"coordination": 6.3, "bond_A": 1.975, "bader_charge_e": 3.13}, "O": {"coordination": 3.3, "bond_A": 2.136, "bader_charge_e": -1.33}}}, "r²SCAN": {"a_b_c_A": [5.324, 5.175, 5.248], "angles_deg": [90.0, 90.0, 99.0]}, "PBEsol": {"a_b_c_A": [5.284, 5.147, 5.232], "angles_deg": [90.0, 90.0, 99.1]}, "LDA": {"a_b_c_A": [5.219, 5.097, 5.204], "angles_deg": [90.0, 90.0, 98.9]}, "gap_eV": {"r²SCAN+rVV10": 2.51, "r²SCAN": 2.53, "PBEsol": 2.17, "LDA": 2.14, "HSE06": 3.54}, "last_filled_and_first_empty_levels'_shifts_from_the_polar_phase_eV": {"HSE06": [0.06, -0.15]}}, "antipolar orthorhombic (Pbca)": {"search": "PET-MAD relaxed 51 starts, of which 51 kept this phase, and r²SCAN+rVV10 refined 2.", "r²SCAN+rVV10": {"a_b_c_A": [5.274, 5.052, 5.103], "volume_per_cation_site_A3": 33.99, "by_element": {"Ba": {"coordination": 7.1, "bond_A": 2.51, "bader_charge_e": 1.54}, "Zr": {"coordination": 6.7, "bond_A": 2.15, "bader_charge_e": 2.69}, "W": {"coordination": 6.5, "bond_A": 1.979, "bader_charge_e": 3.13}, "O": {"coordination": 3.3, "bond_A": 2.139, "bader_charge_e": -1.33}}}, "r²SCAN": {"a_b_c_A": [5.283, 5.067, 5.12]}, "PBEsol": {"a_b_c_A": [5.261, 5.042, 5.092]}, "LDA": {"a_b_c_A": [5.224, 5.005, 5.048]}, "gap_eV": {"r²SCAN+rVV10": 2.56, "r²SCAN": 2.56, "PBEsol": 2.21, "LDA": 2.17, "HSE06": 3.59}, "last_filled_and_first_empty_levels'_shifts_from_the_polar_phase_eV": {"HSE06": [0.11, -0.05]}}, "tetragonal (P4₂/nmc)": {"search": "PET-MAD relaxed 51 starts, of which 51 kept this phase, and r²SCAN+rVV10 refined 4.", "r²SCAN+rVV10": {"a_b_c_A": [5.256, 5.116, 5.107], "volume_per_cation_site_A3": 34.33, "by_element": {"Ba": {"coordination": 7.9, "bond_A": 2.529, "bader_charge_e": 1.53}, "Zr": {"coordination": 6.4, "bond_A": 2.146, "bader_charge_e": 2.69}, "W": {"coordination": 4.4, "bond_A": 1.842, "bader_charge_e": 3.1}, "O": {"coordination": 3.1, "bond_A": 2.131, "bader_charge_e": -1.33}}, "rms_shift_from_the_pure_phase_A": 0.19, "share_of_Hf_and_Zr_with_eight_bonds_of_those_that_vacancies_allow": 0.9}, "r²SCAN": {"a_b_c_A": [5.301, 5.124, 5.117]}, "PBEsol": {"a_b_c_A": [5.234, 5.104, 5.094]}, "LDA": {"a_b_c_A": [5.141, 5.074, 5.054]}, "gap_eV": {"r²SCAN+rVV10": 3.25, "r²SCAN": 3.39, "PBEsol": 2.88, "LDA": 2.73, "HSE06": 4.31}, "last_filled_and_first_empty_levels'_shifts_from_the_polar_phase_eV": {"HSE06": [-0.2, 0.36]}}, "non-polar orthorhombic (Pbcn)": {"search": "PET-MAD relaxed 51 starts, of which 47 kept this phase, and r²SCAN+rVV10 refined 4.", "not_found": "In r²SCAN+rVV10 it relaxed to a structure nearer to the tetragonal phase. It ended 0.19 Å rms from the pure tetragonal phase, with 0 atoms over 0.7 Å from its sites, and 8% of the way to the antipolar phase. That end lies at +10.5 meV per formula unit from the polar phase."}}, "r²SCAN+rVV10_structure_of_the_polar_phase": {"cell_A": [[10.588, 0.0, 0.0], [0.0, 10.171, 0.0], [0.0, 0.0, 10.219]], "fractional_positions": {"Ba": "0.0059 0.9990 0.0017", "Zr": "0.0178 0.0087 0.4996; 0.9848 0.2448 0.2532; 0.9869 0.2409 0.7506; 0.0131 0.5081 0.9992; 0.0147 0.5094 0.4999; 0.9796 0.7450 0.2573; 0.9840 0.7380 0.7446; 0.2368 0.0139 0.2538; 0.2368 0.0078 0.7455; 0.2626 0.2390 0.9925; 0.2656 0.2424 0.5014; 0.2348 0.5072 0.7519; 0.2728 0.7420 0.9952; 0.2657 0.7446 0.5031; 0.5147 0.0083 0.0009; 0.5162 0.0058 0.4999; 0.4900 0.2414 0.2536; 0.4854 0.2390 0.7513; 0.5160 0.5069 0.9982; 0.5166 0.5040 0.5018; 0.4841 0.7448 0.2467; 0.4879 0.7399 0.7477; 0.7353 0.0125 0.2490; 0.7344 0.0087 0.7506; 0.7627 0.2460 0.0028; 0.7683 0.2409 0.5031; 0.7329 0.5118 0.2509; 0.7352 0.5056 0.7473; 0.7647 0.7365 0.9955; 0.7623 0.7438 0.5020", "W": "0.2318 0.5134 0.2493", "O": "0.1434 0.1639 0.1384; 0.1172 0.1480 0.3792; 0.1346 0.1424 0.6217; 0.1343 0.1596 0.8628; 0.0734 0.4249 0.1951; 0.1900 0.4158 0.4154; 0.0704 0.4072 0.6729; 0.1848 0.4138 0.9340; 0.1477 0.6390 0.1325; 0.1157 0.6413 0.3733; 0.1374 0.6404 0.6239; 0.1158 0.6407 0.8761; 0.0771 0.9068 0.2211; 0.1930 0.9171 0.4454; 0.0670 0.9081 0.6815; 0.2040 0.8979 0.9125; 0.3849 0.1198 0.1264; 0.3677 0.1085 0.3774; 0.3860 0.1082 0.6241; 0.3697 0.1010 0.8752; 0.3126 0.3678 0.1912; 0.4343 0.3399 0.4307; 0.3170 0.3412 0.6787; 0.4298 0.3414 0.9297; 0.3811 0.6018 0.1290; 0.3516 0.6023 0.3661; 0.3864 0.6053 0.6209; 0.3699 0.6048 0.8725; 0.3222 0.8481 0.1724; 0.4344 0.8370 0.4261; 0.3237 0.8389 0.6766; 0.4457 0.8329 0.9320; 0.6305 0.1456 0.1259; 0.6163 0.1436 0.3760; 0.6360 0.1424 0.6253; 0.6093 0.1419 0.8768; 0.5663 0.4067 0.1765; 0.6840 0.4067 0.4273; 0.5676 0.4056 0.6771; 0.6783 0.4070 0.9260; 0.6315 0.6429 0.1262; 0.6076 0.6414 0.3763; 0.6350 0.6412 0.6253; 0.6190 0.6416 0.8739; 0.5688 0.9108 0.1812; 0.6833 0.9096 0.4281; 0.5672 0.9080 0.6765; 0.6873 0.9129 0.9314; 0.8678 0.1268 0.1417; 0.8684 0.1069 0.3806; 0.8881 0.1055 0.6259; 0.8484 0.1286 0.8639; 0.8250 0.3592 0.1752; 0.9358 0.3428 0.4298; 0.8211 0.3429 0.6752; 0.9416 0.3361 0.9370; 0.8871 0.6141 0.1239; 0.8613 0.6086 0.3753; 0.8843 0.6051 0.6219; 0.8658 0.5825 0.8737; 0.8225 0.8494 0.1734; 0.9336 0.8364 0.4371; 0.8146 0.8408 0.6758; 0.9202 0.8077 0.9121"}}, "run_times": ["one phase's search with PET-MAD, and its r²SCAN+rVV10 relaxations in our DFT code, 20 runs (96 atoms): 132 to 743 s each on 8 vCPUs (AMD EPYC, AMD EPYC 9755, Intel Xeon, Intel Xeon 6975P-C).", "tighter r²SCAN+rVV10 relaxations of the phases in our DFT code, 12 runs (96 atoms): 52 to 95 s each on 8 vCPUs (AMD EPYC 9755, Intel Xeon 6975P-C).", "r²SCAN+rVV10 single points in our DFT code, with a search for lower electronic states and Bader charges (96 atoms): 1,810 s on 8 vCPUs (AMD EPYC 9755).", "the phases, bands and saddle relaxed again in r²SCAN, in our DFT code, with steps from PET-MAD (96 atoms): 2,038 s on 8 vCPUs (AMD EPYC 9755).", "tighter r²SCAN relaxations of the phases in our DFT code (96 atoms): 264 s on 8 vCPUs (AMD EPYC 9755).", "r²SCAN single points in our DFT code, with a search for lower electronic states (96 atoms): 763 s on 8 vCPUs (AMD EPYC 9755).", "the phases, bands and saddle relaxed again in PBEsol, in our DFT code, with steps from PET-MAD (96 atoms): 1,362 s on 8 vCPUs (AMD EPYC 9755).", "tighter PBEsol relaxations of the phases in our DFT code (96 atoms): 234 s on 8 vCPUs (AMD EPYC 9755).", "PBEsol single points in our DFT code, with a search for lower electronic states (96 atoms): 132 s on 8 vCPUs (AMD EPYC 9755).", "the phases, bands and saddle relaxed again in LDA, in our DFT code, with steps from PET-MAD (96 atoms): 2,168 s on 8 vCPUs (AMD EPYC 9755).", "tighter LDA relaxations of the phases in our DFT code (96 atoms): 160 s on 8 vCPUs (AMD EPYC 9755).", "LDA single points in our DFT code, with a search for lower electronic states (96 atoms): 142 s on 8 vCPUs (AMD EPYC 9755).", "HSE06 single points in our DFT code, with a search for lower electronic states (96 atoms): 58 s on one H100.", "r²SCAN+rVV10 single points in our DFT code, with a search for lower electronic states, 2 runs (96 atoms): 176 to 179 s each on 8 vCPUs (AMD EPYC 9755)."]}